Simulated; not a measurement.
{"formula": "NaLi2SbCl6", "space_group": "R3", "property": "Bader charges", "method": {"name": "r²SCAN, with Bader's analysis of the density", "program": "our DFT code", "known_error": "In our tests on over 100 crystals, our DFT code's and VASP's mean charges of an element differed by 0.01 e in the median, and by about 0.3 e at most, in perchlorates, where our DFT code's match a calculation with all the electrons."}, "notes": ["Sites are numbered by element in the order of the structure's list, and are given only where an element's atoms differ by 0.05 e or more.", "A Bader charge is not an oxidation state: in a salt it's usually smaller, and in an alloy it also counts how the atoms share the space.", "Our own script averages the atoms' charges, and gives any maximum of the density on a bond between two like atoms of a non-metal or metalloid to those atoms.", "The values leave out spin–orbit coupling.", "The remaining notes are on the crystal's structure and ground state.", "The gap of a halide in r²SCAN is typically 25 to 35% too narrow, by our tests.", "With spin–orbit coupling a gap in r²SCAN is usually too narrow, so it needn't be nearer the real one than the gap without."], "structure": {"cell": {"a": 6.696, "c": 18.009}, "sites": [["Na", "3a", 0, 0, 0], ["Li", "3a", 0, 0, 0.1901], ["Li", "3a", 0, 0, 0.7173], ["Sb", "3a", 0, 0, 0.5125], ["Cl", "9b", 0.0383, 0.3445, 0.7736], ["Cl", "9b", 0.0545, 0.7051, 0.2689]], "relaxed_in": "r²SCAN", "starting_structure": "a calculated one from the Alexandria database"}, "values": {"mean_charges_e": {"Na": 0.89, "Li": 0.92, "Sb": 1.72, "Cl": -0.74}, "charges_of_unlike_sites_e": {"Cl1": -0.77, "Cl2": -0.71}, "mean_basin_volumes_Å3": {"Na": 9.6, "Li": 3.8, "Sb": 19.4, "Cl": 32.5}}, "ground_state": {"method": "r²SCAN", "program": "our DFT code", "energy_above_hull_meV_per_atom": 28, "magnetic_order": "none"}, "run_times": {"this_property": ["Our DFT code, r²SCAN single point with Bader charges (10 atoms, 196 k-points): 17 s on 4 vCPUs (Intel Xeon)."]}}